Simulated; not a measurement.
{"material": "amorphous Ca₆₈Ti₂₀La₁₂", "nominal_atomic_percent": {"Ca": 68.0, "La": 12.0, "Ti": 20.0}, "how_its_cells_were_made": "The learned potential PET-MAD-S 1.6 cooled 6 melts of about 100 atoms (starting temperature 1600 to 1900 K) at 17 to 21 K/ps, with its pressure corrected to DFT's, to 45% of their starting temperature, and then to 300 K in a few ps. VASP, in r²SCAN at one k-point, without spin, then relaxed each glass's atoms and volume at 0 K. So fast a quench leaves more disorder than a real glass has, and the composition may really crystallise or unmix.", "caution": "Some of these results are doubtful; see the notes after them.", "cell": "Number 4 of 5. One cell's values scatter about the glass's.", "atoms_in_the_cell": {"Ca": 68, "La": 12, "Ti": 20}, "structure": {"method": "A learned potential's quench, relaxed in r²SCAN by VASP.", "cubic_cell_side_angstrom": 15.508, "positions_angstrom": {"Ca": [[12.87, 12.24, 12.69], [12.46, 12.28, 1.16], [15.26, 7.87, 4.95], [0.37, 11.86, 10.17], [8.85, 8.96, 5.03], [0.34, 12.76, 14.74], [8.2, 5.1, 5.72], [3.58, 14.13, 5.54], [12.11, 6.22, 10.04], [3.51, 9.32, 11.47], [8.7, 5.71, 9.41], [14.22, 8.78, 8.67], [8.33, 1.31, 14.86], [7.34, 13.52, 1.68], [12.55, 10.62, 5.58], [3.73, 5.55, 11.7], [5.66, 14.82, 13.74], [2.39, 7.87, 8.17], [10.83, 0.0, 2.12], [0.43, 11.81, 6.66], [9.3, 10.27, 1.29], [8.53, 6.67, 1.95], [11.85, 5.06, 3.23], [9.93, 12.5, 4.22], [5.8, 9.73, 2.29], [9.46, 12.65, 14.06], [15.01, 3.14, 13.71], [5.41, 15.03, 8.96], [13.98, 13.96, 4.33], [5.31, 4.87, 8.33], [1.54, 0.94, 3.47], [15.22, 15.15, 11.66], [11.66, 6.97, 6.32], [0.37, 11.1, 2.79], [11.9, 0.29, 13.62], [1.83, 3.84, 1.54], [15.32, 9.42, 12.31], [2.68, 10.02, 15.05], [8.23, 1.78, 8.22], [2.27, 0.52, 14.92], [2.4, 5.16, 5.25], [5.18, 1.01, 2.01], [9.87, 9.31, 8.81], [8.64, 2.77, 2.96], [15.41, 6.02, 11.1], [5.21, 7.18, 15.03], [5.38, 4.78, 2.51], [2.86, 1.51, 11.16], [4.73, 3.31, 14.54], [10.2, 2.98, 11.57], [11.83, 15.3, 9.95], [6.42, 11.66, 5.59], [3.17, 10.14, 5.11], [14.39, 9.13, 0.1], [1.12, 6.44, 14.53], [3.14, 13.08, 12.06], [11.21, 3.35, 7.21], [6.26, 10.92, 14.21], [6.22, 8.84, 8.31], [14.38, 0.34, 0.88], [2.48, 7.58, 2.4], [4.86, 2.51, 5.51], [8.29, 5.09, 14.0], [7.54, 15.3, 5.12], [5.4, 7.31, 5.14], [6.47, 2.73, 11.37], [12.09, 8.44, 2.5], [3.52, 13.04, 1.69]], "La": [[1.81, 4.0, 8.73], [13.34, 2.03, 4.32], [6.88, 11.73, 10.7], [11.37, 15.02, 6.52], [11.43, 3.48, 0.02], [12.39, 12.04, 9.02], [6.89, 7.78, 11.86], [3.79, 11.8, 8.57], [13.63, 2.85, 10.08], [8.89, 12.88, 8.01], [8.64, 14.74, 11.24], [14.51, 4.77, 7.0]], "Ti": [[11.23, 9.48, 13.99], [1.82, 14.28, 8.56], [13.41, 6.02, 0.08], [10.94, 6.92, 14.99], [0.56, 15.34, 6.46], [2.75, 1.13, 7.56], [14.51, 14.3, 8.31], [15.04, 4.45, 3.91], [11.95, 9.49, 11.27], [10.3, 7.42, 12.48], [14.13, 3.67, 1.46], [13.78, 1.21, 7.26], [8.66, 8.49, 14.3], [12.93, 7.44, 13.06], [10.25, 11.99, 10.82], [12.22, 5.08, 13.28], [0.75, 2.45, 6.23], [0.46, 1.12, 8.74], [14.92, 6.11, 2.09], [9.28, 9.88, 12.02]]}}, "density": {"method": "The volume that VASP's r²SCAN gave after the learned potential's quench.", "known_error": "Against 31 measured amorphous metals it was 3% high on average, and its root-mean-square error in a change was 9%.", "g_per_cm3": 2.38}, "resistivity": {"method": "Calculated by the Kubo–Greenwood formula, in r²SCAN without spin, by our plane-wave PAW DFT code, at 500 eV on a shifted 3×3×3 mesh. The formula's delta function is broadened to a half-width of 0.1 eV at 1/e of its height. The conductivity is averaged over the axes. The structure is VASP's relaxed one, with no thermal motion, so the temperature enters only by the Fermi function. Spin–orbit coupling, localisation beyond the cell, and a real sample's impurities, voids and surfaces are left out.", "known_error": "It narrowly missed our bar on 93 measured amorphous metals with under 40% of Mn, Fe and Co. It was about 10% low on average, and the root-mean-square error of the logarithm was 26% (32% among films), against 53% for one constant. By a split made afterwards, the 71 that are based on transition metals give 21% against 28%, with 83% of clearly different pairs in the right order, where our bar is 85%. All ten that measure over 300 µΩ cm came out at 0.4 to 0.7 of that. Only one of the 93 held nitrogen, and none was a boride or phosphide of an early transition metal.", "at_300_k_microohm_cm": 150.0, "at_other_broadenings_microohm_cm": {"0.05 eV": 151.0, "0.2 eV": 153.0, "0.4 eV": 170.0}, "notes_on_the_results": {"cautions": ["Among the checked alloys that were calculated at 100 to 200 µΩ cm, one constant did as well as this method (22%), so a small difference from another such alloy may not be real."]}}, "density_of_states": {"method": "Our sums over the same levels, in r²SCAN without spin, by our plane-wave PAW DFT code, each broadened by exp(−x²/s²) with s = 0.15 eV, and counting both spins.", "known_error": "It wasn't checked against measurements. A measured Sommerfeld coefficient is larger than the bare one, by the electrons' coupling to vibrations and spins.", "at_the_fermi_level_per_ev_and_atom": 1.2}, "notes_on_the_results": {"caution": ["Some or all of this alloy's cells have partly unmixed, into domains about as wide as a cell. So the values can depend on the cell's size, and needn't be a uniform glass's."]}, "run_times": ["r²SCAN ground state and Kubo–Greenwood sums in our DFT code (100 atoms): 422 s on 60 vCPUs (Intel Xeon)."]}